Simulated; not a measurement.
{"formula": "Mg3ZnO4", "space_group": "Cm", "property": "surface energy and band edges", "of": {"face": "(1 1 -1)", "terminations": ["MgZnO2, with Mg2O2 at 0.95 Å beneath it as cut", "Mg2O2, with MgZnO2 at 0.95 Å beneath it as cut"]}, "method": {"name": "r²SCAN on a slab, with HSE06 for the band edges that are marked so", "program": "dft", "known_error": "In our tests on ten faces, ionisation energies were on average 0.4 eV off in HSE06 and 0.8 in r²SCAN, and up to 1.1 and 1.7 too low (MgO), and seven faces' affinities 0.3 and 0.4 eV off on average, and up to 0.9 and 1.2; the surface energy is untested."}, "notes": ["The band edges are the crystal's own, and leave out the face's states in the gap, which either side may hold.", "The cut breaks 9.0 Mg–O (1.96 to 1.97 Å) and 3.0 Zn–O (1.99 Å) bonds per nm², for the two new faces together.", "The slab's two sides differ, so its energy and stress are their means, and any pair of numbers is in the order of the terminations.", "The slab is bare and stoichiometric. A learned potential (PET-OMat) chose its cut and starting positions, from which r²SCAN relaxed it, with its middle held. A reconstruction may have been missed.", "The remaining notes are on the crystal's structure and ground state.", "The gap in r²SCAN is typically 20 to 30% too narrow, by our tests."], "caution": "Some of these results are doubtful; see the notes after them.", "values": {"mean_surface_energy_J_per_m2": 1.39, "ionisation_energy_eV": [6.16, 5.5], "electron_affinity_eV": [2.95, 2.29], "ionisation_energy_hse06_eV": [6.92, 6.3], "electron_affinity_hse06_eV": [2.6, 1.98], "filled_surface_states_above_valence_top_eV": 0.29, "mean_tensile_surface_stress_averaged_over_directions_N_per_m": -0.7, "outer_atoms_move_out_from_slab_middle_A": [{"Mg": -0.18, "O": -0.09, "Zn": -0.35}, {"Mg": -0.23, "O": -0.08}]}, "structure": {"cell": {"a": 11.656, "b": 3.274, "c": 5.655, "beta": 119}, "sites": [["Mg", "2a", 0, 0, 0], ["Mg", "2a", 0.2488, 0, 0.915], ["Mg", "2a", 0.498, 0, 0.5028], ["Zn", "2a", 0.7461, 0, 0.4172], ["O", "2a", 0.0554, 0, 0.723], ["O", "2a", 0.3032, 0, 0.3046], ["O", "2a", 0.5503, 0, 0.2197], ["O", "2a", 0.8053, 0, 0.8086]], "relaxed_in": "r²SCAN", "starting_structure": "an ordered model of a disordered alloy, made by putting other elements into a structure from the Materials Project or the Crystallography Open Database and relaxing it with the learned potential PET-OMat", "slab": {"atoms": 48, "thickness_A": 17.0, "surface_cell": {"a": 6.05, "b": 6.06, "gamma": 114.7}}}, "ground_state": {"method": "r²SCAN", "program": "dft", "energy_above_hull_meV_per_atom": 82, "magnetic_order": "none"}, "notes_on_the_results": {"notes": ["The surface stress isn't converged with thickness: a thinner slab gives -0.4 N/m.", "The remaining notes are on the crystal's structure and ground state.", "Another structure of this formula, one from the Materials Project in space group Pm-3m, lies 60 meV per atom below the crystal."]}, "run_times": {"this_property": ["The learned potential PET-OMat, first guess at the structure, which DFT may not use (8 atoms): 8 s on 4 vCPUs (Intel Xeon).", "The learned potential PET-OMat, screening and relaxations of candidate slabs, 5 runs (at most 128 atoms): from 26 s (1 face) to 4.2 min (14 faces) on 16 vCPUs (AMD EPYC), summing to 7.1 min.", "r²SCAN single point, 16 runs: from 14 s (32 atoms, 16 k-points, cell with vacuum) to 2.4 min (40 atoms, 153 k-points, cell with vacuum) on 16 vCPUs (AMD EPYC), summing to 9.2 min.", "r²SCAN single point, 8 runs: from 8 s (8 atoms, 144 k-points) to 34 s (32 atoms, 14 k-points, cell with vacuum) on 4 vCPUs (AMD EPYC), summing to 1.9 min.", "r²SCAN relaxation in a fixed cell, 6 runs (cell with vacuum): from 13 s (32 atoms, 10 k-points, 4 steps) to 45 s (48 atoms, 9 k-points, 5 steps) on 16 vCPUs, summing to 2.8 min.", "r²SCAN single point with band energies, 3 runs (cell with vacuum): from 32 s (48 atoms, 14 k-points, bands at 23 k-points) to 90 s (88 atoms, 8 k-points, bands at 22 k-points) on 16 vCPUs (AMD EPYC), summing to 2.8 min.", "r²SCAN single point with band energies, 2 runs (8 atoms, bands at 1 k-point): 6 s (48 k-points) and 6 s (80 k-points) on 4 vCPUs (AMD EPYC).", "HSE06 single point (8 atoms, 48 k-points): 7 s on 16 vCPUs (AMD EPYC).", "HSE06 single point, 3 runs (cell with vacuum): from 3.0 min (32 atoms, 4 k-points) to 7.5 min (56 atoms, 6 k-points) on 16 vCPUs (AMD EPYC), summing to 14 min.", "Together these used 9.7 vCPU-hours.", "These runs were for 6 cuts of its faces together."]}}